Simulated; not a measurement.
{"title": "XeF₂ breaking its Xe–F bond, on bare Si(111), with adatoms and rest atoms (2×2)", "sort": "an etchant's dissociation", "process": "chemical etching, by neutral molecules or atoms in a vacuum, with no ions, light or solvent", "equation": "the surface + XeF₂(g) → F (on 1 Si) + XeF (on 1 Si)", "notation": "A star marks an atom that is bound to the rest of the solid, a dot a dangling bond, and (g) one molecule or atom in the gas.", "surface": "bare Si(111), with adatoms and rest atoms (2×2).", "molecules": ["XeF₂, xenon difluoride"], "series": [{"series": "A molecule breaks one of its bonds on a bare surface (the surface: bare Si(111), with adatoms and rest atoms (2×2))", "what_changes": "the etchant", "here": "XeF₂"}, {"series": "A molecule breaks one of its bonds on a bare surface (the etchant: XeF₂)", "what_changes": "the surface and its site", "here": "bare Si(111), with adatoms and rest atoms (2×2)"}], "method": {"slab": "The slab was cut from the bulk crystal, with 3 bilayers, adatoms on T4 sites and an H-capped back. The lowest bilayer and its H are held. For this record DFT relaxed all but the 36 held atoms of the slab's 87 (Si₇₅H₁₂), in a periodic cell of 13.31 by 13.31 Å at 120° (1.54 nm²) that is 27.5 Å high.", "dft": "Plane-wave PAW DFT, with a cutoff of 570 eV (around which the plane waves fade out), a 2×2 mesh of k-points shifted from Γ by 0.5 and 0.5 of a step, Gaussian smearing of 0.01 eV and a dipole correction. Each gas is one molecule in a box, at the same cutoff. Structures were converged on r²SCAN+rVV10's own forces, to 0.03 eV/Å unless a doubt says otherwise, by our optimiser, in which a learned potential only chooses the next point. Each energy is then a single point with a search for lower electronic states, magnetic ones included. The values in HSE06-D3(BJ), rev-vdW-DF2 and RPBE are such single points on r²SCAN+rVV10's structures, and not those methods' own minima or saddles. RPBE has no dispersion term, so can put a state that dispersion binds, as it does a large adsorbed molecule, far too high.", "search": "Paths were searched with the potential PET-MAD (PET-MAD-S 1.6, learned from r²SCAN without spin), with D3(BJ) added. From 2 choices of reacting atoms it relaxed 80 poses with the bonds half made, tried to climb from 7 of them to saddles, and drove the bonds from 10 other starts, and found 10 paths, repeats included. One of the lowest paths was then tried in DFT. A lower path, or another reaction altogether, may exist. Any barrier between the gas and the path's start wasn't searched for in DFT. Beside those counts, a second search from 22 new starts, with another learned potential, offered DFT no further path. The lowest product was sought from poses of the whole gas, and then by 387 relaxations in another learned potential, with the fragments set down at random sites or as in like cases' products. DFT relaxed 4 of the forms that those searches gave, and 1 more, built by rule from this or like cases' products. The times that are listed leave out those searches' runs on the potentials.", "zero_point_terms": "They are harmonic, from the vibrations of 7 atoms at and around the reacting bonds, with all the others held."}, "known_errors": ["This sort of step hasn't been checked against measurements. Where 17 saddles from the same search were set against experiments, mostly for small molecules on silicon and metals, r²SCAN+rVV10's energy from the gas was off by 0.38 eV on average (70% of their mean size), and too low in 16.", "In a random 44 steps with a whole barrier, a harder search from another seed moved that by a mean 0.04 eV (3%), and lowered no highest saddle by over 0.05 eV, but in two it found only a barrier 0.3 or 0.5 eV (5 or 48%) higher. Of eight with a partial or stray path, it lowered one by 1.05 eV (75% of those barriers' mean). Of 11 with no barrier, it gave a saddle in one. ", "Energies are electronic ones, extrapolated to no smearing, with no zero-point, thermal or entropy terms and no spin–orbit coupling. They hold for this slab and coverage, and the slab's size wasn't varied for this case."], "doubts": ["Some of these results are doubtful; see the notes after them."], "reacting_bonds": {"mechanism_searched": "One Xe–F bond parts. The halves were drawn towards open atoms of the surface, but are free to end anywhere, or to part further.", "site_and_mechanism": "with only F drawn to Si", "bonds_to_break": ["F89–Xe88"], "pairs_that_the_search_drew_together": ["Si62–F89"]}, "outcome": "No barrier was found along this path. DFT followed it downhill to the reacted state. It starts 0.10 eV below the reactants apart, with the gas's nearest atom 3.0 Å from one of the surface's. The lowest product found with no other bond of the gas parted is another form of F (on 1 Si) + XeF (on 1 Si).", "values": [{"quantity": "barrier from the path's start to its end", "definition": "No saddle was found, in r²SCAN+rVV10. The other methods didn't test that.", "eV": {"r²SCAN+rVV10": 0.0}}, {"quantity": "reaction energy", "definition": "The energy of the path's end less that of the reactants apart. It's negative where the step releases energy. The product is the minimum in which this path ends, and may not be the lowest.", "eV": {"r²SCAN+rVV10": -4.2, "HSE06-D3(BJ)": -4.26, "rev-vdW-DF2": -3.86, "RPBE": -3.63}, "agreement": "The slab's 3 methods with dispersion agree on the sign, and span 0.40 eV, or 10% of r²SCAN+rVV10's value. RPBE, without dispersion, has the same sign as r²SCAN+rVV10.", "zero_point_term_to_add_eV": {"r²SCAN+rVV10": 0.04}}, {"quantity": "reaction energy to the lowest product found", "definition": "The energy of the same bond's splitting, to the lowest product of a separate search over sites and conformers, which a learned potential proposed and DFT relaxed. No path to that product was calculated. This case's series take this value. In it Xe88 is bonded to F90 and Si62; F89 is bonded to Si73.", "eV": {"r²SCAN+rVV10": -4.38, "HSE06-D3(BJ)": -4.52, "rev-vdW-DF2": -4.04, "RPBE": -3.66}, "agreement": "The slab's 3 methods with dispersion agree on the sign, and span 0.48 eV, or 11% of r²SCAN+rVV10's value. RPBE, without dispersion, has the same sign as r²SCAN+rVV10."}], "states": {"about": "All of these are r²SCAN+rVV10's, unless a key names another method. An atom's number is its place in the cell, and a bonded neighbour is any atom within about 1.3 times the sum of the covalent radii, which at a saddle can be a mere contact. Energies count from the surface before the step, with any arriving gas far away. Bader's charges are left out where their basins were doubtful, and on a slab with covalent bonds between like atoms, where their signs can mislead. Löwdin's are on another scale, and are too positive by the electrons that their orbitals miss, as their mean shows. A slab's gap and edges are those of the whole thin slab at its k-points, surface states and underside included, so they aren't the material's own. Those points omit Γ, so they can overstate even the slab's gap, and serve only to compare states. Where a molecule has no bound empty level, its LUMO is a state of its box. The dipole is the whole cell's, and is positive where its positive end is on top.", "in_order": [{"state": "the surface before the step", "is": "a minimum", "bonded_neighbours_Å": {"Si62": "Si59 2.35, Si51 2.35, Si50 2.35"}, "loewdin_charges_e": {"Si62": -0.18, "mean of all atoms": 0.04}, "gap_eV": {"r²SCAN+rVV10": 0.81, "HSE06-D3(BJ)": 1.13}, "band_edges_from_the_vacuum_eV": {"r²SCAN+rVV10": {"highest_filled": -5.11, "lowest_empty": -4.31}, "HSE06-D3(BJ)": {"highest_filled": -5.25, "lowest_empty": -4.11}}, "dipole_e_Å": -0.2}, {"state": "the arriving gas", "is": "a molecule of XeF₂", "lengths_Å": {"F89–Xe88": 1.99}, "bonded_neighbours_Å": {"Xe88": "F89 1.99, F90 1.99", "F89": "Xe88 1.99"}, "loewdin_charges_e": {"Xe88": 1.22, "F89": -0.52, "mean of all atoms": 0.06}, "homo_lumo_gap_eV": {"r²SCAN+rVV10": 4.71, "HSE06-D3(BJ)": 6.02}}, {"state": "the path's start", "is": "no minimum, but the point from which DFT's free relaxation began, as the potential's search placed it", "energy_eV": -0.1, "lengths_Å": {"F89–Xe88": 2.03, "Si62–F89": 3.01}}, {"state": "the path's end", "is": "a minimum", "energy_eV": -4.2, "lengths_Å": {"F89–Xe88": 4.98, "Si62–F89": 1.61}, "bonded_neighbours_Å": {"Si62": "F89 1.61, Si59 2.34, Si50 2.34, Si51 2.34", "Xe88": "F90 2.19, Si73 2.67", "F89": "Si62 1.61"}, "loewdin_charges_e": {"Si62": 0.71, "Xe88": 0.7, "F89": -0.48, "mean of all atoms": 0.05}, "gap_eV": {"r²SCAN+rVV10": 0.73, "HSE06-D3(BJ)": 1.06}, "dipole_e_Å": -1.39, "other_bonds_since_the_reactants": "Si73–Xe88 formed"}]}, "structures": {"about": "Positions in Å of the reacting groups and the atoms that hold them, with the vacuum along +z. The minima and saddles are r²SCAN+rVV10's. The slab is periodic in its plane, so two bonded atoms may be printed a cell apart.", "the path's start": "Si50 4.31 0.01 13.92; Si51 1.18 1.81 13.92; Si59 1.18 -1.80 13.93; Si62 2.23 0.01 15.01; Si73 4.44 -3.84 15.73; Xe88 2.24 -1.17 19.85; F89 2.58 -0.53 17.96; F90 1.88 -1.82 21.73", "the path's end": "Si50 4.45 -0.02 13.89; Si51 1.11 1.92 13.87; Si59 1.13 -1.94 13.89; Si62 2.22 0.00 14.60; Si73 4.44 -3.85 15.92; Xe88 4.40 -3.79 18.59; F89 2.22 0.01 16.22; F90 4.36 -3.73 20.78"}, "notes_on_the_results": {"doubts": ["The (2×2) pattern is a model of the real face's larger 7×7 reconstruction."]}, "run_times": ["search for the step's paths with the learned potential PET-MAD and D3(BJ) (90 atoms): 801 s on 16 vCPUs (AMD EPYC).", "starts for a second search with the learned potential PET-MAD and D3(BJ) (90 atoms): 169 s on 8 vCPUs (Intel Xeon).", "searches for saddles and their ends with a learned potential, and not DFT (90 atoms): 116 s on one shared H100.", "r²SCAN+rVV10 relaxation, with the learned potential PET-MAD choosing the steps, 7 runs (87 to 90 atoms): 104 to 533 s each on 16 vCPUs (AMD EPYC 9755, Intel Xeon, Intel Xeon 6975P-C).", "r²SCAN+rVV10 single point, with a search for lower electronic states, 9 runs (87 to 90 atoms): 148 to 941 s each on 16 vCPUs (AMD EPYC, AMD EPYC 9755).", "r²SCAN+rVV10 relaxation of a molecule in the DFT code, with the learned potential PET-MAD choosing the steps (3 atoms): 23 s on 8 vCPUs (AMD EPYC).", "r²SCAN+rVV10 single point of a molecule in the DFT code, with a search for lower electronic states (3 atoms): 21 s on 8 vCPUs (AMD EPYC).", "r²SCAN+rVV10 search for saddles and their ends in the DFT code, with the learned potential PET-MAD choosing the steps (90 atoms): 2,108 s on 16 vCPUs (Intel Xeon).", "rev-vdW-DF2 single point, with a search for lower electronic states, 3 runs (87 to 90 atoms): 149 to 183 s each on 16 vCPUs (AMD EPYC 9755, Intel Xeon).", "RPBE single point, with a search for lower electronic states, 3 runs (87 to 90 atoms): 92 to 173 s each on 16 vCPUs (AMD EPYC, AMD EPYC 9755, Intel Xeon).", "HSE06-D3(BJ) single point, with a search for lower electronic states (90 atoms): 22 s on one H100.", "rev-vdW-DF2 single point of a molecule in the DFT code, with a search for lower electronic states (3 atoms): 26 s on 8 vCPUs (Intel Xeon).", "RPBE single point of a molecule in the DFT code, with a search for lower electronic states (3 atoms): 15 s on 8 vCPUs (Intel Xeon).", "HSE06-D3(BJ) single point of a molecule in the DFT code, with a search for lower electronic states (3 atoms): 72 s on 8 vCPUs (Intel Xeon).", "HSE06-D3(BJ) single point, with a search for lower electronic states, 2 runs (87 to 90 atoms): 433 to 636 s each on 16 vCPUs (AMD EPYC, Intel Xeon).", "r²SCAN+rVV10 force constants by finite differences in the DFT code, 2 runs (87 to 90 atoms): 269 to 1,077 s each on 16 vCPUs (AMD EPYC, Intel Xeon).", "r²SCAN+rVV10 force constants by finite differences in the DFT code (3 atoms): 111 s on 8 vCPUs (Intel Xeon)."]}